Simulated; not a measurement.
{"formula": "Ba5Pb3Cl", "space_group": "C2/m", "property": "electric field gradients and quadrupole couplings", "method": {"name": "r²SCAN", "program": "dft", "known_error": "In our tests on 74 crystals, 83 quadrupole couplings of various elements lay typically 10% from the measured ones, and within 25% four times in five, though small ones can be far off."}, "notes": ["The gradients are for atoms at rest. Vzz is the tensor's principal value of largest size. A coupling is the size of eQVzz/h, for the isotope's tabulated quadrupole moment Q (Stone, IAEA, INDC(NDS)-0833, 2021). A site's number counts its element's sites in the structure's order.", "Spin–orbit coupling is left out, which can move the gradients at and beside Pb. In our tests it moved some heavy elements' by next to nothing, and Bi's in Bi₂Se₃ by over half.", "We haven't compared a gradient at Pb1 and Pb2 with measurement, so the known error doesn't cover it."], "caution": "Some of these results are doubtful; see the notes after them.", "structure": {"cell": {"a": 10.62, "b": 18.056, "c": 7.646, "beta": 93.33}, "sites": [["Ba", "4g", 0, 0.3191, 0], ["Ba", "4h", 0, 0.3503, 0.5], ["Ba", "4i", 0.2529, 0, 0.2436], ["Ba", "8j", 0.1292, 0.1276, 0.7391], ["Pb", "4i", 0.4059, 0, 0.8224], ["Pb", "8j", 0.2016, 0.2036, 0.3118], ["Cl", "2a", 0, 0, 0], ["Cl", "2c", 0, 0, 0.5]], "relaxed_in": "r²SCAN", "starting_structure": "a guess, made by putting other elements into another crystal's structure, and relaxing or resizing it with learned potentials"}, "values": {"sites": {"Ba1": {"Vzz_1e21_V_per_m2": 5.94, "asymmetry": 0.43, "isotope": "137Ba", "quadrupole_coupling_size_MHz": 33.9, "highest_NQR_line_MHz": 17.5}, "Ba2": {"Vzz_1e21_V_per_m2": 7.61, "asymmetry": 0.69, "isotope": "137Ba", "quadrupole_coupling_size_MHz": 43.4, "highest_NQR_line_MHz": 23.4}, "Ba3": {"Vzz_1e21_V_per_m2": 6.53, "asymmetry": 0.56, "isotope": "137Ba", "quadrupole_coupling_size_MHz": 37.2, "highest_NQR_line_MHz": 19.6}, "Ba4": {"Vzz_1e21_V_per_m2": 8.49, "asymmetry": 0.1, "isotope": "137Ba", "quadrupole_coupling_size_MHz": 48.4, "highest_NQR_line_MHz": 24.3}, "Pb1": {"Vzz_1e21_V_per_m2": 62.8, "asymmetry": 0.02}, "Pb2": {"Vzz_1e21_V_per_m2": 68.2, "asymmetry": 0.07}, "Cl1": {"Vzz_1e21_V_per_m2": 0.88, "asymmetry": 0.85, "Vzz_axis": "along b", "isotope": "35Cl", "quadrupole_coupling_size_MHz": 1.75, "highest_NQR_line_MHz": 0.972}, "Cl2": {"Vzz_1e21_V_per_m2": 1.04, "asymmetry": 0.09, "Vzz_axis": "at 54° to its shortest bond (to Ba)", "isotope": "35Cl", "quadrupole_coupling_size_MHz": 2.05, "highest_NQR_line_MHz": 1.03}}}, "ground_state": {"method": "r²SCAN", "program": "dft", "energy_above_hull_meV_per_atom": 8, "magnetic_order": "none"}, "notes_on_the_results": {"notes": ["By Löwdin's projections, Cl1's p orbital along the axis of Vzz holds 1.82 electrons, and the two across it 1.82 each on average; Cl2's p orbital along the axis of Vzz holds 1.81 electrons, and the two across it 1.82 each on average. These counts move charge from anions to cations, so they compare only between sites with like neighbours, and to about 0.03 electron. In our tests an imbalance of under 0.2 electron followed the gradient poorly.", "At Ba1, Ba2, Ba3, Ba4, Pb1 and Pb2, a coarser mesh of k-points may change the gradient by up to a quarter, or by 0.04 × 10²¹ V/m² where it is small.", "Where the asymmetry is near 1, Vzz's sign and axis say little.", "The remaining notes are on the crystal's structure and ground state.", "Spin–orbit coupling takes the ground state's density of states at the Fermi level from 0.11 to 0.14 per eV per atom."]}, "run_times": {"this_property": ["r²SCAN single point with electric field gradients, 2 runs (18 atoms): 37 s (120 k-points) and 67 s (288 k-points) on 16 vCPUs (Intel Xeon).", "r²SCAN single point (18 atoms, 120 k-points): 68 s on 16 vCPUs (Intel Xeon).", "Together these used 46 vCPU-minutes."]}}